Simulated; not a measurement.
{"formula": "YCu2F8", "space_group": "I422", "property": "lattice thermal conductivity", "of": {"temperature_K": 300}, "method": {"name": "harmonic phonons by finite displacements in r²SCAN", "program": "Our DFT code for the forces and phonopy 4.13 for the interpolation, with our own scripts for the force constants and sums", "known_error": "In our tests of r²SCAN, 11 of 136 crystals with a measured structure had an imaginary mode, and in 7 crystals whose lowest mode was at 20i to 73i cm⁻¹, VASP's lay within 9 cm⁻¹ of it."}, "notes": ["The electrons are smeared by 0.15 eV, which weakens any anomaly that comes from the Fermi surface.", "The k-points can move a metal's low modes far: in our tests a denser mesh raised one by half in one metal, and made a large imaginary one real in another.", "The spectrum is that of this magnetic state, and weak moments that the real metal lacks could hide an instability.", "Wavevectors q are in the reciprocal axes of the conventional cell.", "The remaining notes are on the crystal's structure and ground state.", "Without a U, r²SCAN can turn an insulating oxide or halide with moments into a metal.", "r²SCAN can give a metal moments that are too large, or that the real one lacks, and can choose the wrong order."], "caution": "Some of these results are doubtful; see the notes after them.", "values": {"conductivity_W_per_m_K": null}, "structure": {"cell": {"a": 5.345, "c": 10.095}, "sites": [["Y", "2a", 0, 0, 0], ["Cu", "4d", 0, 0.5, 0.25], ["F", "16k", 0.1596, 0.3146, 0.8749]], "relaxed_in": "r²SCAN", "starting_structure": "a calculated one from the Alexandria database"}, "ground_state": {"method": "r²SCAN", "program": "our DFT code", "energy_above_hull_meV_per_atom": 93, "magnetic_order": "ferromagnetic", "kind_of_order_is_decided_in_this_method": false}, "notes_on_the_results": {"notes": ["No conductivity was calculated, since the Boltzmann equation needs every phonon to be real.", "The imaginary modes weren't calculated again with more k-points, although too few can make one where the bands are steep.", "There are imaginary modes at 1 of the 4 wavevectors that were calculated. The lowest calculated mode is 114i cm⁻¹ at the zone-boundary point q = (0, 0, 1). It has 100% of its kinetic energy on F, and moves the atoms mostly perpendicular to c. F moves furthest. So in r²SCAN the crystal would distort at 0 K, but that functional can invent such a mode in a magnetic metal. In our test it gave a stable ferromagnet (hcp Co) a mode of about 250i cm⁻¹ in two codes, where PBEsol has a real one at 266 cm⁻¹.", "The remaining notes are on the crystal's structure and ground state.", "The magnetic order is undecided, since the lowest states are too close to rank with confidence.", "The ground state's Fermi level lies about 0.3 eV above a gap of about 0.4 eV, with 1 electron between them for every 11 atoms, and about 0.2 eV below a gap of about 0.9 eV, with 1 hole between them for every 11 atoms."]}, "run_times": {"this_property": ["Our DFT code, r²SCAN single point (11 atoms, 8×8×8 k-mesh, spin-polarised): 50 s on 4 vCPUs (AMD EPYC).", "Our DFT code, r²SCAN single point, 41 runs (spin-polarised): from 28 s (11 atoms, 8×8×8 k-mesh) to 2.9 min (22 atoms, 256 k-points) on 16 vCPUs (AMD EPYC), summing to 58 min.", "phonopy, phonon spectrum and thermal properties from given force constants (11 atoms): 2 s on 4 vCPUs (AMD EPYC).", "phonopy, phonon density of states from given force constants (11 atoms): 2 s on 4 vCPUs (AMD EPYC).", "Together these used 16 vCPU-hours."]}}